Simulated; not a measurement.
{"series": "on hydroxylated α-Al₂O₃(0001), with 15.3 bridging OH per nm²: a precursor of Co binds at O–H and loses Cp as CpH", "what_changes": "the rest of the precursor", "about": "These values are gathered from the members' own records, and the series may have further members that aren't given here. A pair of members is compared in the methods that have both. The methods disagree on it if two put it in opposite orders, each by more than any stated margin, and it's otherwise too close to tell if one is within that margin. Signs are counted likewise. A percentage is null where the mean size is within the margin. Agreement between methods doesn't show that they're right.", "quantities": [{"quantity": "the barrier from the lowest earlier minimum on the surface to the saddle, in eV"}, {"quantity": "the largest rise on the whole way from the reactants to the products, any desorption included, in eV"}, {"quantity": "the saddle's energy from the gas, in eV"}, {"quantity": "the adsorption energy, in eV", "methods_and_checks": ["Plane-wave PAW DFT on slabs in the DFT code, with no zero-point terms. A learned potential proposed the structures, r²SCAN+rVV10 converged them, and any other method is a single point on those. This sort of step missed our check against measurements. Against 4 measured apparent activation energies, of silanes with silica's OH and of water with Al–CH₃, with zero-point terms added, r²SCAN+rVV10 was off by 0.27 eV on average (31% of their mean size), and too low in 2. On the same structures the error was 0.26 eV (30%) in HSE06-D3(BJ), 0.28 eV (33%) in rev-vdW-DF2, 0.48 eV (56%) in RPBE. Of 5 differences over 0.3 eV between those cases, r²SCAN+rVV10 had the right sign in 3, and was off by 0.45 eV (55%) on average. One reference was measured in supercritical CO₂, and one is our slope through two measured rates. No barrier of a metal precursor, or on a nitride, was checked. As a rough test of energies, one molecule's ligand exchanges in r²SCAN+rVV10 released this share of a whole cycle's measured heat, which includes the film's condensation: 72% for Al₂O₃. RPBE has no dispersion term, so can put a state that dispersion binds, as it does a large adsorbed molecule, far too high. The methods' agreement is therefore also counted without it."], "members": [{"member": "CoCp(CO)₂", "note": "Its own record lists a doubt.", "r²SCAN+rVV10": -0.82, "HSE06-D3(BJ)": -0.87, "rev-vdW-DF2": -0.7, "RPBE": 0.24, "ωB97M-V": -0.84}, {"member": "CoCp₂", "note": "Its own record lists a doubt.", "r²SCAN+rVV10": -0.77, "HSE06-D3(BJ)": -0.84, "rev-vdW-DF2": -0.66, "RPBE": 0.22}], "agreement": {"margin": 0.03, "all methods but RPBE": {"on_each_member's_sign": {"agree": 2, "disagree": 0}, "on_each_pair's_order": {"agree": 0, "disagree": 0, "too_close_to_tell": 1}}, "all methods": {"on_each_member's_sign": {"agree": 0, "disagree": 2}, "on_each_pair's_order": {"agree": 0, "disagree": 0, "too_close_to_tell": 1}}, "HSE06-D3(BJ) against r²SCAN+rVV10": {"on_each_member's_sign": {"agree": 2, "disagree": 0}, "on_each_pair's_order": {"agree": 0, "disagree": 0, "too_close_to_tell": 1}, "mean_difference": -0.06, "mean_absolute_difference_as_percent_of_the_mean_size": 7.5, "mean_absolute_difference_in_changes_between_members_as_percent_of_their_mean_size": 40.0}, "rev-vdW-DF2 against r²SCAN+rVV10": {"on_each_member's_sign": {"agree": 2, "disagree": 0}, "on_each_pair's_order": {"agree": 1, "disagree": 0}, "mean_difference": 0.115, "mean_absolute_difference_as_percent_of_the_mean_size": 14.5, "mean_absolute_difference_in_changes_between_members_as_percent_of_their_mean_size": 20.0}, "RPBE against r²SCAN+rVV10": {"on_each_member's_sign": {"agree": 0, "disagree": 2}, "on_each_pair's_order": {"agree": 0, "disagree": 0, "too_close_to_tell": 1}, "mean_difference": 1.02, "mean_absolute_difference_as_percent_of_the_mean_size": 128.9, "mean_absolute_difference_in_changes_between_members_as_percent_of_their_mean_size": 140.0}}}, {"quantity": "the reaction energy, in eV", "methods_and_checks": ["Plane-wave PAW DFT on slabs in the DFT code, with no zero-point terms. A learned potential proposed the structures, r²SCAN+rVV10 converged them, and any other method is a single point on those. This sort of step missed our check against measurements. Against 4 measured apparent activation energies, of silanes with silica's OH and of water with Al–CH₃, with zero-point terms added, r²SCAN+rVV10 was off by 0.27 eV on average (31% of their mean size), and too low in 2. On the same structures the error was 0.26 eV (30%) in HSE06-D3(BJ), 0.28 eV (33%) in rev-vdW-DF2, 0.48 eV (56%) in RPBE. Of 5 differences over 0.3 eV between those cases, r²SCAN+rVV10 had the right sign in 3, and was off by 0.45 eV (55%) on average. One reference was measured in supercritical CO₂, and one is our slope through two measured rates. No barrier of a metal precursor, or on a nitride, was checked. As a rough test of energies, one molecule's ligand exchanges in r²SCAN+rVV10 released this share of a whole cycle's measured heat, which includes the film's condensation: 72% for Al₂O₃. RPBE has no dispersion term, so can put a state that dispersion binds, as it does a large adsorbed molecule, far too high. The methods' agreement is therefore also counted without it."], "members": [{"member": "CoCp(CO)₂", "note": "Its own record lists a doubt.", "r²SCAN+rVV10": 0.75, "HSE06-D3(BJ)": 0.59, "rev-vdW-DF2": 0.73, "RPBE": 1.15, "ωB97M-V": 0.72}, {"member": "CoCp₂", "note": "Its own record lists a doubt.", "r²SCAN+rVV10": 0.38, "HSE06-D3(BJ)": -0.25, "rev-vdW-DF2": 1.07, "RPBE": 1.18}], "agreement": {"margin": 0.03, "all methods but RPBE": {"on_each_member's_sign": {"agree": 1, "disagree": 1}, "on_each_pair's_order": {"agree": 0, "disagree": 1}}, "all methods": {"on_each_member's_sign": {"agree": 1, "disagree": 1}, "on_each_pair's_order": {"agree": 0, "disagree": 1}}, "HSE06-D3(BJ) against r²SCAN+rVV10": {"on_each_member's_sign": {"agree": 1, "disagree": 1}, "on_each_pair's_order": {"agree": 1, "disagree": 0}, "mean_difference": -0.395, "mean_absolute_difference_as_percent_of_the_mean_size": 69.9, "mean_absolute_difference_in_changes_between_members_as_percent_of_their_mean_size": 127.0}, "rev-vdW-DF2 against r²SCAN+rVV10": {"on_each_member's_sign": {"agree": 2, "disagree": 0}, "on_each_pair's_order": {"agree": 0, "disagree": 1}, "mean_difference": 0.335, "mean_absolute_difference_as_percent_of_the_mean_size": 62.8, "mean_absolute_difference_in_changes_between_members_as_percent_of_their_mean_size": 191.9}, "RPBE against r²SCAN+rVV10": {"on_each_member's_sign": {"agree": 2, "disagree": 0}, "on_each_pair's_order": {"agree": 0, "disagree": 0, "too_close_to_tell": 1}, "mean_difference": 0.6, "mean_absolute_difference_as_percent_of_the_mean_size": 106.2, "mean_absolute_difference_in_changes_between_members_as_percent_of_their_mean_size": 108.1}}}]}